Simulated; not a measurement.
{"formula": "EuCrO3", "space_group": "Pnma", "property": "electric field gradients and quadrupole couplings", "method": {"name": "r²SCAN+U (U = 1 eV on Cr)", "program": "dft", "known_error": "In our tests on 74 crystals, none a known magnet or with a U, 83 quadrupole couplings lay typically 10% from the measured ones, but small ones can be far off, and in four salts with nearly degenerate d orbitals Fe's Mössbauer splittings were mostly 1.6 to 3 times too large."}, "notes": ["The gradients are for atoms at rest. Vzz is the tensor's principal value of largest size. A coupling is the size of eQVzz/h, for the isotope's tabulated quadrupole moment Q (Stone, IAEA, INDC(NDS)-0833, 2021). A site's number counts its element's sites in the structure's order.", "Spin–orbit coupling is left out, which can move the gradients at and beside Eu. In our tests it moved some heavy elements' by next to nothing, and Bi's in Bi₂Se₃ by over half.", "The remaining notes are on the crystal's structure and ground state.", "r²SCAN can make the volume of a compound of divalent Eu 5% too small. It also binds trivalent Eu too weakly, by about 0.6 eV for each Eu atom beyond its usual error, in our test against measurement.", "r²SCAN+U can choose the wrong magnetic order, or give one to a crystal that really has none."], "caution": "Some of these results are doubtful; see the notes after them.", "structure": {"cell": {"a": 5.429, "b": 7.678, "c": 5.376}, "sites": [["Eu", "4c", 0.0394, 0.25, 0.496], ["Cr", "4a", 0, 0, 0], ["O", "4c", 0.4822, 0.25, 0.5751], ["O", "8d", 0.2006, 0.5377, 0.6999]], "relaxed_in": "r²SCAN+U (U = 1 eV on Cr)", "starting_structure": "a calculated one from the Materials Project"}, "values": {"sites": {"Eu": {"Vzz_1e21_V_per_m2": null}, "Cr": {"Vzz_1e21_V_per_m2": -1.2, "asymmetry": 0.23, "isotope": "53Cr", "quadrupole_coupling_size_MHz": 4.35, "highest_NQR_line_MHz": 2.2}, "O1": {"Vzz_1e21_V_per_m2": 4.43, "asymmetry": 0.12, "Vzz_axis": "along b (towards a neighbouring Cr)", "isotope": "17O", "quadrupole_coupling_size_MHz": 2.74, "highest_NQR_line_MHz": 0.821}, "O2": {"Vzz_1e21_V_per_m2": 4.2, "asymmetry": 0.51, "isotope": "17O", "quadrupole_coupling_size_MHz": 2.6, "highest_NQR_line_MHz": 0.745}}}, "ground_state": {"method": "r²SCAN+U", "program": "dft", "energy_above_hull_meV_per_atom": 0, "magnetic_order": "ferrimagnetic", "kind_of_order_is_decided_in_this_method": false}, "notes_on_the_results": {"notes": ["In 10²¹ V/m², Vzz comes out as −13.5 (asymmetry 0.64) at Eu. That isn't given as a value, since the f shell isn't half full, and this calculation can't be relied on for which of its orbitals are filled.", "By Löwdin's projections, O1's p orbital along the axis of Vzz holds 1.60 electrons, and the two across it 1.69 each on average; O2's p orbital along the axis of Vzz holds 1.60 electrons, and the two across it 1.69 each on average. These counts move charge from anions to cations, so they compare only between sites with like neighbours, and to about 0.03 electron. In our tests an imbalance of under 0.2 electron followed the gradient poorly.", "At Cr, a coarser mesh of k-points may change the gradient by up to a quarter, or by 0.04 × 10²¹ V/m² where it is small.", "The gradients are those of the magnetic state, whose order, uneven filling of the orbitals or slight distortion can give a site a gradient or an asymmetry that the structure's symmetry forbids. Where it makes a site's atoms differ, the largest is given. Vzz runs from −1.20 to −0.52 at Cr. An NQR line leaves out the hyperfine field of that order, which would split it.", "The remaining notes are on the crystal's structure and ground state.", "Its Eu has a moment of about 6 μB, which marks it as trivalent, or nearly so. The real trivalent ion has no moment in its ground state, since its orbital moment, which is left out here, cancels its spin. r²SCAN+U also puts its one empty majority-spin 4f level at or just above the Fermi level, which closes any real gap or makes it far too narrow.", "The magnetic order is undecided, since the lowest states are too close to rank with confidence.", "In its magnetic order, a distortion shifts atoms by up to 0.01 Å, which is averaged out in the structure that is given.", "The electrons with a U may settle in several states, and this is the lowest that a search found in this cell.", "r²SCAN puts europium's filled 4f states too high, which often closes a gap, and then makes its magnetic order unreliable. In that functional the crystal's electrons nearly fill whole bands, so the real one may well be a semiconductor."]}, "run_times": {"this_property": ["r²SCAN+U single point with electric field gradients, 2 runs (20 atoms, spin-polarised): 2.1 min (392 k-points) and 4.8 min (840 k-points) on 16 vCPUs (AMD EPYC).", "r²SCAN+U single point (20 atoms, 392 k-points, spin-polarised): 2.1 min on 16 vCPUs (AMD EPYC).", "Together these used 2.4 vCPU-hours."]}}